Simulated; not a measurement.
{"formula": "MgGeS3", "space_group": "C2/m", "property": "effective masses", "method": {"name": "r²SCAN+rVV10 without spin–orbit coupling or phonons, as the bare bands' conductivity masses, averaged over each edge's carriers at 300 K", "program": "The DFT code and BoltzTraP2 26.3.1", "known_error": "In our tests against HSE06 with spin–orbit coupling, r²SCAN's mean masses were 8% off for the electrons of 12 semiconductors and 13% off for the holes of nine, which were mostly too light."}, "notes": ["The layers lie in the ab plane.", "A carrier's mass is the harmonic mean over directions.", "The distance to the next band is the least at one k-point, among the states within 0.1 eV of the edge.", "Coordinates of k are in the reciprocal axes of the conventional cell.", "The remaining notes are on the crystal's structure and ground state.", "The gap in r²SCAN+rVV10 is typically 20 to 30% too narrow, by our tests."], "values": {"electron_mass_mₑ": 0.37, "electron_masses_by_direction_mₑ": {"along b": 0.17, "at 7° from [101]": 0.57, "at 20° from [10−1]": 3.3}, "electron_mass_within_layers_mₑ": 0.27, "electron_density_of_states_mass_mₑ": 0.67, "effective_density_of_conduction_states_at_300_K_per_cm3": 1.4e+19, "conduction_bottom_at": "zone-boundary point k = (1, 0, −0.5)", "distance_to_the_next_conduction_band_eV": 0.39, "hole_mass_mₑ": 1.4, "hole_masses_by_direction_mₑ": {"at 5° from the normal to the ab plane": 0.86, "at 5° from a": 1.7, "along b": 2.4}, "hole_mass_within_layers_mₑ": 2.0, "hole_density_of_states_mass_mₑ": 2.5, "effective_density_of_valence_states_at_300_K_per_cm3": 1e+20, "valence_top_at": "near k = (1, 0.13, 0)", "distance_to_the_next_valence_band_eV": 0.02}, "structure": {"cell": {"a": 12.422, "b": 3.57, "c": 9.916, "beta": 93.73}, "sites": [["Mg", "4i", 0.1449, 0, 0.3993], ["Ge", "4i", 0.421, 0, 0.213], ["S", "4i", 0.1427, 0, 0.9057], ["S", "4i", 0.3498, 0, 0.4159], ["S", "4i", 0.4029, 0, 0.767]], "relaxed_in": "r²SCAN+rVV10", "starting_structure": "a calculated one from the Alexandria database"}, "ground_state": {"method": "r²SCAN+rVV10", "program": "dft", "energy_above_hull_meV_per_atom": 88, "magnetic_order": "none"}, "run_times": {"this_property": ["r²SCAN+rVV10 single point with band energies, 5 runs (10 atoms, 60 k-points): from 6 s (bands at 273 k-points) to 11 s (bands at 320 k-points) on 16 vCPUs (AMD EPYC), summing to 44 s.", "r²SCAN+rVV10 single point with band energies (10 atoms, 60 k-points, bands at 1 k-point): 8 s on 4 vCPUs (AMD EPYC).", "BoltzTraP2, band interpolation and Boltzmann transport (10 atoms, 7 bands, 576 irreducible k-points): 6 s on 4 vCPUs (AMD EPYC).", "Together these used 13 vCPU-minutes."]}}